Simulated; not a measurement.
{"material": "A free film of monoclinic (P2₁/c) ZrO2 with (011) faces, 8 layers of cations thick, at its crystal's own lattice, with 1 × (O replaced by 2 Cl) on each face of the cell", "series": ["A free film of monoclinic (P2₁/c) ZrO2 with (011) faces, 8 layers of cations thick, at its crystal's own lattice, with both faces ended alike. What changes is the ending.", "A free film of a compound in the phase monoclinic (P2₁/c) with (011) faces, 8 layers of cations thick, at its crystal's own lattice, with 1 × (O replaced by 2 Cl) on each face of the cell. What changes is the compound.", "A free film of ZrO2 with faces that come from the fluorite cube's {110}, 8 layers of cations thick, at its crystal's own lattice, with 1 × (O replaced by 2 Cl) on each face of the cell. What changes is the phase and its face."], "method": "Plane-wave PAW DFT in VASP 6.6.1, with static nuclei and a 600 eV cutoff, on a neutral periodic film of Zr16O30Cl4 with 14 Å of vacuum and a dipole correction. It was cut from the crystal's r²SCAN+rVV10 structure (indexed on a cell of 5.130, 5.234 and 5.291 Å at 90.0°, 99.1° and 90.0°), with a face of 5.130 × 7.442 Å at 83.5°. Energies are on a 3×1 k-mesh that is shifted off Γ. Levels are on a 2×2 one with Γ, which can miss a band's edge, and so are HSE06's energies, as differences from r²SCAN+rVV10's. One-shot HSE06 is HSE06's energy and levels on r²SCAN+rVV10's orbitals, without self-consistency. There is no vibrational energy, substrate or electrode. The learned potential PET-MAD, with an electrostatic term of ours, relaxed 429 arrangements of a face on 1 cut of the crystal, with the inside held, and then 27 whole films. With its steps, r²SCAN+rVV10 relaxed 1 structure. No larger cell was searched, and no other phase unless the film fell into it. Every atom was free, with no symmetry. The other functionals' values are single points on that structure and on its crystal's. By our own marks, a film keeps its phase if at most a twentieth of its middle layers' bonds break, as few are new, and as vectors they lie within 0.42 Å of the crystal's on average. A bond that moves by over 1.2 Å counts as broken.", "known_errors": ["We have no measured energy for this sort of ending.", "The crystals' ionisation energies in HSE06, one-shot or self-consistent, against 9 from photoemission on oxides and GaN: 7% off on average (our mark is 10%), and 3 are too large in size; the changes between them are 71% off (mark 50%), and 24 of 27 go the right way. This missed our marks.", "A search with twice the effort, from another seed, found a lower form, by over 0.02 J/m², in 3 of 34 films with an ending or moved ions that keep their phase. The largest gain was 0.09 J/m², or 8% of their mean surface energy.", "The records give the forms so found, but a film with no such start may have missed as much.", "In PBEsol, Quantum ESPRESSO's energies for each area differ from VASP's by 1.1% on average, in 82 of our bare films.", "On average over the 319 of our bare ZrO2 films that had both, one-shot HSE06 differs from self-consistent HSE06 by 0.2% in the energy for each area, +0.05 eV (+0.6%) in the ionisation energy and +0.12 eV (+2.4%) in the gap."], "thickness_at_the_crystal's_density_nm": 1.48, "r²SCAN+rVV10_phase": "Of the 78 bonds that its middle has as cut, it has broken 0, and it has made 0 new. As vectors they lie 0.08 Å from the crystal's. The coordination there is 6.7. So it keeps its phase.", "energies": {"about": "The film's energy over that of its crystal and the gases, for the area of its two faces, so it's their mean. The cell takes up 4 HCl and gives off 2 H2O, as free molecules at 0 K.", "surface_energy_J_per_m2": {"r²SCAN+rVV10": 0.607, "r²SCAN": 0.472, "PBEsol": 0.449, "LDA": 0.553, "one-shot HSE06": 0.385, "spread_as_percent_of_the_main_value": 37}, "the_compound's_usual_phase": "monoclinic (P2₁/c)", "the_film's_energy_over_that_phase's_crystal_and_the_gases_meV_per_cation": {"r²SCAN+rVV10": 179.5, "r²SCAN": 139.7, "PBEsol": 132.8, "LDA": 163.6, "one-shot HSE06": 114.0}, "coverage": "2.64 × (O replaced by 2 Cl) per nm²", "energy_of_the_change_from_the_bare_film_eV": {"for": "each (O replaced by 2 Cl)", "r²SCAN+rVV10": -2.829, "r²SCAN": -2.645, "PBEsol": -2.466, "LDA": -2.69, "one-shot HSE06": -2.607, "methods_agree_on_the_sign": "yes"}}, "r²SCAN+rVV10_stress": {"about": "The film's stress beyond its crystal's, as the mean of its two faces. It's positive where a face would shrink, and x is along the cell's first axis.", "surface_stress_N_per_m": {"xx": -1.55, "yy": 1.2, "xy": 0.4}}, "levels_eV": {"the_top's_vacuum_over_the_bottom's": {"r²SCAN+rVV10": 0.0, "r²SCAN": 0.0, "PBEsol": 0.0, "LDA": 0.0}, "about_the_edges": "Against the vacuum beside each face. The film's own edges are its last filled and first empty levels, wherever in the film they lie. The crystal's edges are those of the bulk, placed by the mean potential at the middle layers' cations, so they leave out surface states and confinement.", "the_film's_own_edges": {"r²SCAN+rVV10": {"top": {"ionisation_energy": 8.58, "electron_affinity": 4.47}, "bottom": {"ionisation_energy": 8.58, "electron_affinity": 4.46}, "gap": 4.12}, "one-shot HSE06": {"top": {"ionisation_energy": 9.25, "electron_affinity": 4.02}, "bottom": {"ionisation_energy": 9.24, "electron_affinity": 4.02}, "gap": 5.22}}, "the_crystal's_edges": {"r²SCAN+rVV10": {"top": {"ionisation_energy": 8.74, "electron_affinity": 4.6}, "bottom": {"ionisation_energy": 8.74, "electron_affinity": 4.6}, "gap": 4.15}, "one-shot HSE06": {"top": {"ionisation_energy": 9.47, "electron_affinity": 4.16}, "bottom": {"ionisation_energy": 9.47, "electron_affinity": 4.16}, "gap": 5.31}}, "change_in_the_crystal's_ionisation_energy_from_the_bare_film_as_the_faces'_mean": {"r²SCAN+rVV10": 2.45, "one-shot HSE06": 2.45, "methods_agree_on_the_sign": "yes"}}, "r²SCAN+rVV10_structure": {"about": "Coordinations are Hoppe's effective ones, with their weighted bond lengths. An anion's charge is Bader's, with its hydrogens'. A face's anions are those down to 1.2 Å under its outer layer of cations.", "space_group_within_0.05_A": "P-1", "its_cut_leaves_two_like_faces": true, "the_crystal": {"coordination": 6.7, "bond_A": 2.143, "bader_charge_e": 2.67, "anions": ["4 O on 3 cations at 2.10 Å, -1.31 e", "4 O on 4 cations at 2.21 Å, -1.36 e"]}, "layers_of_cations_from_the_top": {"coordination": [5.7, 6.4, 6.7, 6.7, 6.7, 6.7, 6.4, 5.7], "bond_A": [2.183, 2.135, 2.141, 2.141, 2.141, 2.141, 2.136, 2.183], "bader_charge_e": [2.61, 2.66, 2.68, 2.67, 2.67, 2.68, 2.66, 2.61]}, "spacings_between_them_A": [1.487, 2.163, 1.549, 2.162, 1.549, 2.163, 1.487], "their_changes_from_the_crystal's_percent": [-4.1, 0.8, -0.2, 0.8, -0.2, 0.8, -4.2], "each_face's_anions_and_any_foreign_ones_inside": {"top": ["1 Cl on 1 cation at 2.36 Å, -0.63 e", "1 Cl on 2 cations at 2.69 Å, -0.67 e", "4 O on 3 cations at 2.11 Å, -1.30 e"], "bottom": ["1 Cl on 1 cation at 2.36 Å, -0.63 e", "1 Cl on 2 cations at 2.69 Å, -0.67 e", "4 O on 3 cations at 2.11 Å, -1.30 e"]}, "cell_A": [[5.13, 0.0, 0.0], [0.84, 7.395, 0.0], [0.0, 0.0, 31.4]], "fractional_positions": {"Cl": "0.5008 0.9315 0.7778; 0.2617 0.4911 0.7396; 0.6678 0.0250 0.2605; 0.4266 0.5848 0.2222", "O": "0.8611 0.1219 0.7061; 0.7699 0.6364 0.6999; 0.4035 0.1594 0.6808; 0.2771 0.8358 0.6761; 0.9259 0.3639 0.6474; 0.8213 0.8840 0.6427; 0.4344 0.4788 0.6419; 0.3306 0.0117 0.5969; 0.9511 0.6224 0.5921; 0.8510 0.1447 0.5865; 0.4861 0.6654 0.5627; 0.3564 0.3438 0.5572; 0.9936 0.8669 0.5311; 0.8942 0.3898 0.5263; 0.5158 0.9965 0.5204; 0.4131 0.5196 0.4797; 0.0346 0.1261 0.4738; 0.9352 0.6489 0.4689; 0.5724 0.1722 0.4429; 0.4428 0.8506 0.4373; 0.0777 0.3715 0.4136; 0.9777 0.8937 0.4079; 0.5982 0.5042 0.4032; 0.4945 0.0376 0.3582; 0.1077 0.6322 0.3573; 0.0030 0.1524 0.3526; 0.6518 0.6804 0.3240; 0.5256 0.3568 0.3192; 0.1593 0.8798 0.3001; 0.0678 0.3943 0.2939", "Zr": "0.6068 0.9122 0.7046; 0.6346 0.3644 0.6955; 0.0719 0.6300 0.6568; 0.0894 0.0867 0.6485; 0.6769 0.4196 0.5890; 0.6860 0.8803 0.5786; 0.1597 0.1318 0.5394; 0.1672 0.5904 0.5295; 0.7617 0.9254 0.4706; 0.7690 0.3842 0.4606; 0.2429 0.6357 0.4215; 0.2519 0.0966 0.4111; 0.8395 0.4297 0.3516; 0.8570 0.8865 0.3432; 0.2944 0.1520 0.3046; 0.3222 0.6038 0.2954"}}, "run_times": ["a crystal's r²SCAN+rVV10 relaxation in VASP, with steps from PET-MAD (12 atoms): 274 s on 16 vCPUs (AMD EPYC).", "a search of the faces with the learned potential PET-MAD, 5 runs (48 to 50 atoms): 86 to 185 s each on 16 vCPUs (AMD EPYC).", "a film's r²SCAN+rVV10 relaxation in VASP, with steps from PET-MAD, 2 runs (48 to 50 atoms): 653 to 778 s each on 16 vCPUs (AMD EPYC).", "relaxations with the learned potential PET-MAD, 3 runs (48 to 50 atoms): 33 to 54 s each on 8 vCPUs (AMD EPYC, Intel Xeon).", "a film's single points in VASP, in r²SCAN+rVV10, r²SCAN, PBEsol and the LDA, with Bader's charges by critic2, 2 runs (48 to 50 atoms): 835 to 1,017 s each on 16 vCPUs (AMD EPYC, Intel Xeon).", "a film's one-shot HSE06 single point in VASP, after one in r²SCAN+rVV10, 2 runs (48 to 50 atoms): 833 to 877 s each on 16 vCPUs (AMD EPYC, Intel Xeon).", "a crystal's single points in VASP, in r²SCAN+rVV10, r²SCAN, PBEsol and the LDA, with Bader's charges by critic2 (12 atoms): 224 s on 8 vCPUs (AMD EPYC).", "a crystal's one-shot HSE06 single point in VASP, after one in r²SCAN+rVV10, 2 runs (12 atoms): 176 to 197 s each on 8 vCPUs (AMD EPYC).", "a crystal's single points in VASP, in r²SCAN+rVV10, r²SCAN, PBEsol and the LDA, with Bader's charges by critic2 (12 atoms): 179 s on 16 vCPUs (AMD EPYC).", "a film's HSE06 single point in VASP, after one in r²SCAN+rVV10 (48 atoms): 4,345 s on 32 vCPUs (AMD EPYC).", "a crystal's HSE06 single point in VASP, after one in r²SCAN+rVV10 (12 atoms): 1,175 s on 32 vCPUs (AMD EPYC).", "a molecule's r²SCAN+rVV10 relaxation in VASP, and its single points in the other functionals, 2 runs (2 to 3 atoms): 239 to 457 s each on 16 vCPUs (AMD EPYC)."]}